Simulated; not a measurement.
{"formula": "Cs2TeOF4", "space_group": "Cmcm", "property": "Bader charges", "method": {"name": "r²SCAN, with Bader's analysis of the density", "program": "our DFT code", "known_error": "In our tests on over 100 crystals, our DFT code's and VASP's mean charges of an element differed by 0.01 e in the median, and by about 0.3 e at most, in perchlorates, where our DFT code's match a calculation with all the electrons."}, "notes": ["A Bader charge is not an oxidation state: in a salt it's usually smaller, and in an alloy it also counts how the atoms share the space.", "Our own script averages the atoms' charges, and gives any maximum of the density on a bond between two like atoms of a non-metal or metalloid to those atoms.", "The values leave out spin–orbit coupling.", "The remaining notes are on the crystal's structure and ground state.", "The gap of a halide in r²SCAN is typically 25 to 35% too narrow, by our tests."], "structure": {"cell": {"a": 6.692, "b": 14.465, "c": 7.241}, "sites": [["Cs", "4c", 0, 0.0597, 0.25], ["Cs", "4c", 0, 0.741, 0.25], ["Te", "4c", 0, 0.3927, 0.25], ["O", "4c", 0, 0.2684, 0.25], ["F", "16h", 0.2242, 0.3901, 0.0507]], "relaxed_in": "r²SCAN", "starting_structure": "a measured one from the Crystallography Open Database"}, "values": {"mean_charges_e": {"Cs": 0.92, "Te": 2.53, "O": -1.21, "F": -0.79}, "mean_basin_volumes_Å3": {"Cs": 35.2, "Te": 19.1, "O": 18.6, "F": 16.8}}, "ground_state": {"method": "r²SCAN", "program": "our DFT code", "energy_above_hull_meV_per_atom": 0, "magnetic_order": "none"}, "run_times": {"this_property": ["Our DFT code, r²SCAN single point with Bader charges (16 atoms, 120 k-points): 20 s on 4 vCPUs (AMD EPYC)."]}}